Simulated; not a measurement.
{"formula": "Cs3LiNp3S8", "space_group": "R-3m", "property": "altermagnetism and spin splitting", "method": {"name": "r²SCAN+rVV10", "program": "dft", "known_error": "Its classing of a given order agreed with a second analysis for all 137 antiferromagnets in our tests, so it is as sure as the calculated order and structure."}, "notes": ["These values belong to the calculated collinear order, which may well not be the real one, and another order would have others.", "The values leave out spin–orbit coupling.", "The remaining notes are on the crystal's structure and ground state.", "A partly filled 5f shell has several states in r²SCAN, and a calculation can end in one that is up to 0.1 eV per atom above the lowest, with another gap and another ranking of the magnetic orders.", "The moments on neptunium are the spins alone, without the orbital moment, which opposes the spin and is usually as large or larger. The real moments on neptunium, and their order, may be quite different, or they may vanish.", "r²SCAN puts the filled 5f levels of neptunium too high and the empty ones too low, so the real gap may be much wider than r²SCAN's.", "r²SCAN+rVV10 can choose the wrong magnetic order, or give one to a crystal that really has none."], "values": {"is_altermagnet": false, "largest_spin_moment_within_a_sphere_μB": 2.93}, "structure": {"cell": {"a": 8.057, "c": 24.097}, "sites": [["Cs", "9d", 0.5, 0, 0.5], ["Li", "3a", 0, 0, 0], ["Np", "9e", 0.5, 0, 0], ["S", "6c", 0, 0, 0.2715], ["S", "18h", 0.1603, 0.8397, 0.6082]], "relaxed_in": "r²SCAN+rVV10", "starting_structure": "a calculated one from the Alexandria database"}, "ground_state": {"method": "r²SCAN+rVV10", "program": "dft", "energy_above_hull_meV_per_atom": 37, "magnetic_order": "antiferromagnetic"}, "notes_on_the_results": {"notes": ["In the calculated order, spins are opposed in 2/3 of the Np–Np pairs at 4.03 Å. The real crystal's pattern can be another.", "It isn't an altermagnet, since a translation takes one spin's atoms to the other's, which makes the two spins' bands the same at every k-point. None of the orders that were searched is one."]}}